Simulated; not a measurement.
{"formula": "MnSc2TeO8", "space_group": "Cmmm", "property": "surface energy and band edges", "of": {"face": "(1 1 2)", "termination": "4 O, with MnSc2Te at 0.78 Å beneath it as cut"}, "method": {"name": "r²SCAN+U (U = 1.7 eV on Mn) on a slab, with HSE06 for the band edges that are marked so", "program": "dft", "known_error": "Magnets with a gap are untested, and on ten faces of other crystals ionisation energies were on average 0.8 eV too low in r²SCAN and 0.4 eV off in HSE06, and up to 1.7 and 1.1 too low. No slab in those tests had a U."}, "notes": ["The slab was started in the crystal's magnetic order, and no other was tried at the face.", "The band edges are the crystal's own, and leave out the face's states in the gap.", "The moments are sizes, for each element's outermost atoms, however deep those lie. Each is within a sphere whose radius is about 0.4 of its atom's shortest bond, so a change in that bond at the face changes the value by that alone.", "The cut breaks 7.6 Sc–O (2.02 to 2.08 Å), 3.8 Mn–O (1.98 Å) and 3.8 Te–O (1.95 Å) bonds per nm², for the two new faces together.", "With a U, the d or f electrons at a face may have several states, and no other was sought.", "The slab is bare and stoichiometric. A learned potential (PET-OMat) chose its cut and starting positions, from which r²SCAN+U relaxed it, with its middle held. A reconstruction may have been missed.", "The values leave out spin–orbit coupling.", "The remaining notes are on the crystal's structure and ground state.", "In our tests on oxides, the gap in r²SCAN with a U missed measured ones by 0.5 eV on average, and was about as often too wide as too narrow.", "r²SCAN+U can choose the wrong magnetic order, or give one to a crystal that really has none."], "structure": {"cell": {"a": 6.496, "b": 6.805, "c": 6.109}, "sites": [["Mn", "2a", 0, 0, 0], ["Sc", "4l", 0, 0.5, 0.2407], ["Te", "2d", 0, 0, 0.5], ["O", "4g", 0.2872, 0, 0], ["O", "4h", 0.2918, 0, 0.5], ["O", "8n", 0, 0.1818, 0.2528]], "relaxed_in": "r²SCAN+U (U = 1.7 eV on Mn)", "starting_structure": "a calculated one from the Alexandria database", "slab": {"atoms": 72, "thickness_A": 15.4, "surface_cell": {"a": 4.7, "b": 11.22, "gamma": 92.2}}}, "values": {"surface_energy_J_per_m2": 1.42, "ionisation_energy_eV": 6.96, "electron_affinity_eV": 5.83, "ionisation_energy_hse06_eV": 7.76, "electron_affinity_hse06_eV": 5.48, "gap_at_face_eV": 0.64, "filled_surface_states_above_valence_top_eV": 0.49, "tensile_surface_stress_averaged_over_directions_N_per_m": 1.1, "outer_atoms_move_out_from_slab_middle_A": {"O": {"least": -0.17, "greatest": 0.14}}, "moment_within_spheres_of_topmost_atoms_μB": {"Mn": 2.43}, "their_moment_within_spheres_in_the_crystal_μB": {"Mn": 2.64}}, "ground_state": {"method": "r²SCAN+U", "program": "dft", "energy_above_hull_meV_per_atom": 66, "magnetic_order": "antiferromagnetic"}, "run_times": {"this_property": ["The learned potential PET-OMat, first guess at the structure, which DFT may not use (24 atoms): 9 s on 4 vCPUs (AMD EPYC).", "The learned potential PET-OMat, screening and relaxations of candidate slabs, 4 runs: from 86 s (at most 96 atoms, 1 face) to 6.0 min (at most 96 atoms, 10 faces) on 16 vCPUs, summing to 18 min.", "r²SCAN+U relaxation in a fixed cell, 8 runs (spin-polarised, cell with vacuum): from 50 s (72 atoms, 6 k-points, 5 steps) to 11 min (96 atoms, 6 k-points, 7 steps) on 16 vCPUs, summing to 38 min.", "r²SCAN+U single point, 16 runs (spin-polarised): from 12 s (24 atoms, 54 k-points) to 5.9 min (144 atoms, 12 k-points, cell with vacuum) on 16 vCPUs, summing to 25 min.", "r²SCAN+U single point with band energies, 4 runs (spin-polarised, cell with vacuum): from 4.8 min (72 atoms, 18 k-points, bands at 22 k-points) to 14 min (144 atoms, 12 k-points, bands at 17 k-points) on 16 vCPUs, summing to 34 min.", "r²SCAN+U single point with band energies (24 atoms, 30 k-points, bands at 1 k-point, spin-polarised): 36 s on 4 vCPUs (Intel Xeon).", "HSE06 single point with band energies (24 atoms, 30 k-points, bands at 1 k-point, spin-polarised): 25 s on 16 vCPUs (AMD EPYC).", "HSE06 single point, 4 runs (spin-polarised, cell with vacuum): from 4.2 min (48 atoms, 8 k-points) to 13 min (96 atoms, 4 k-points) on 16 vCPUs, summing to 40 min.", "Together these used 42 vCPU-hours.", "These runs were for 4 cuts of its faces together."]}}